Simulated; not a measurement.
{"formula": "TiTa4S8", "space_group": "P6_3/mmc", "property": "magnetic moments under pressure", "method": {"name": "r²SCAN, from cells of slightly less and more volume with the shape and atoms relaxed, at 0 K", "program": "dft", "known_error": "In our tests of r²SCAN on three strongly magnetic metals, the net moment's fall with pressure was within 12% of the measured one in two of them, but three times too small in YFe₂, and in 29 crystals whose d ln m/d ln V was 1 or more, another meta-GGA found no magnetic order in half, and typically differed by a factor of two in the rest."}, "notes": ["The values leave out spin–orbit coupling.", "The remaining notes are on the crystal's structure and ground state.", "Without a U, r²SCAN can turn an insulating sulfide or selenide with moments into a metal, as r²SCAN did GaV₄S₈ in our tests, though most such metals had no gap in HSE06 either.", "r²SCAN can give a metal moments that are too large, or that the real one lacks, and can choose the wrong order."], "caution": "The crystal's structure or ground state is in some doubt; see the notes after the results.", "structure": {"cell": {"a": 6.641, "c": 12.47}, "sites": [["Ti", "2a", 0, 0, 0], ["Ta", "2b", 0, 0, 0.25], ["Ta", "6h", 0.4949, 0.9898, 0.25], ["S", "4f", "1/3", "2/3", 0.1227], ["S", "12k", 0.167, 0.334, 0.6243]], "relaxed_in": "r²SCAN", "starting_structure": "a guess, made by putting other elements into another crystal's structure, and relaxing or resizing it with learned potentials"}, "values": {"log_moment_slope_with_log_volume": 6.56, "hydrostatic_bulk_modulus_GPa": 77.2}, "ground_state": {"method": "r²SCAN", "program": "dft", "energy_above_hull_meV_per_atom": 0, "magnetic_order": "antiferromagnetic"}, "notes_on_the_results": {"notes": ["With 2% less and more volume (steps of 0.02 in ln V), and the shape and atoms relaxed, in the same magnetic order, the pressure changes by +1.62 and −1.47 GPa, which is a bulk modulus of 77.2 GPa. Each 1% of volume changes a by 0.22% and c by 0.55%.", "The integral of the spin density's size, which is 0.08 μB per atom, changes by −14.88% when squeezed and by +11.34% when stretched, so d ln m/d ln V is 6.56.", "The remaining notes are on the crystal's structure and ground state.", "A distortion to a lower symmetry shifts atoms by up to 0.01 Å, which is averaged out in the structure that is given."]}, "run_times": {"this_property": ["r²SCAN relaxation in a fixed cell, 6 runs (26 atoms, 216 k-points, spin-polarised): from 2.7 min (3 steps) to 16 min (4 steps) on 16 vCPUs (Intel Xeon), summing to 34 min."]}}